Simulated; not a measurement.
{"formula": "CdSnAsP", "space_group": "I2_12_12_1", "property": "point defect", "of": {"defect": "In on Cd's site"}, "method": {"name": "r²SCAN+rVV10 supercell at one k-point, searched from several starting structures in PBEsol, corrected for its size, and set against HSE06's band edges", "program": "VASP 6.6.1, with our DFT code for the band edges and the permittivity, and pydefect 0.10.1 for the correction", "known_error": "Twenty donors' levels were 0.15 eV from measured ones on average, but the seven deeper than 0.1 eV were 0.4 off and the worst 1.4; formation energies were 0.5 eV off for Schottky and Frenkel pairs, nearly all in halides, and a like calculation of neutral oxygen vacancies was 0.8 eV off."}, "notes": ["Charges from +1 to −1 were calculated, in a supercell of 48 atoms whose images lie 11.2 Å apart. There, at one mean-value k-point, away from Γ, VASP relaxed eight defect structures with PBEsol, and then, with r²SCAN+rVV10, the best at each charge that the defect held. A relaxation stops, often at its first step in the second functional, once it is predicted to gain under 4 meV more in the first or 8 meV in the second, and that gain is counted. One that runs out of steps may have up to 50 meV left. The size correction (after Kumagai and Oba) uses a static permittivity of 13.5 to 14.3 by axis, from our DFT code's perturbation theory with r²SCAN. That functional gives this crystal a direct gap of only 0.42 eV, so the permittivity is a rough one, from a coarse k-mesh that avoids the points of high symmetry.", "Only the nearest neighbours are listed, so longer bonds may be left out."], "caution": "Some of these results are doubtful; see the notes after them.", "values": {"host_band_gap_eV": 0.75, "stable_charges": [1, 0], "transition_levels": [{"charges": "+1/0", "above_valence_band_eV": 0.74, "below_conduction_band_eV": 0.01, "kind": "shallow donor"}], "formation_energy_with_fermi_level_at_valence_band_top_eV": {"+1": -0.48, "0": 0.26}, "formation_energy_with_fermi_level_in_mid_gap_eV": -0.1, "growth_for_these_energies": {"favours_the_defect": "most", "chemical_potentials_from_elements_at_0_K_eV": {"In": -0.64, "Cd": -0.44}, "in_equilibrium_with": ["solid SnAs from the Materials Project", "solid InP from the Materials Project"]}}, "structure": {"cell": {"a": 5.967, "b": 6.04, "c": 11.78}, "sites": [["Cd", "4c", 0, 0.25, 0.1157], ["Sn", "4c", 0, 0.25, 0.6237], ["As", "4a", 0.2479, 0, 0.25], ["P", "4b", 0.25, 0.5122, 0]], "relaxed_in": "r²SCAN+rVV10", "starting_structure": "a calculated one, made by putting other elements into a structure from the Materials Project or the Crystallography Open Database and relaxing it with the learned potential PET-OMat"}, "ground_state": {"method": "r²SCAN+rVV10", "program": "our DFT code", "energy_above_hull_meV_per_atom": 4, "magnetic_order": "none"}, "notes_on_the_results": {"notes": ["Aligned by the mean electrostatic potential, HSE06's valence-band top lies 0.19 eV below r²SCAN+rVV10's, and its conduction-band bottom 0.17 eV above r²SCAN+rVV10's, whose gap is 0.39 eV with the supercell's settings. These values leave out spin–orbit coupling, which narrows the ground state's gap by 0.04 eV. Unless it is said below, a deep level stays put while those edges move, so its depth changes by that edge's shift.", "The level (+1/0) is shallow: no deeper state of its electron was found by a search that began in PBEsol, and a hydrogen-like model with a calculated band mass of 0.068 free-electron masses binds it by under 0.01 eV.", "At a charge of +1, it has 2 P at 2.58 Å and 2 As at 2.63 Å, where Cd had 2 P at 2.57 Å and 2 As at 2.64 Å.", "These energies put the crystal 4 meV per atom above its competing phases of other formulas, which is within the functional's error, so it is taken as level with them, which narrows the chemical potentials' range or fixes them.", "At a charge of −1 the extra electrons spread widely from each of the search's usual starting structures that settled in PBEsol, whose conduction band lies too low. So four distorted starting structures were relaxed again at a k-point where that band lies 0.23 eV higher. The lowest structure that kept those electrons localised gave no such state back at the usual k-point, with its atoms held. A DX centre isn't ruled out.", "With the Fermi level less than 0.48 eV above the valence-band top its energy is below zero, so it would form until it had pushed the Fermi level back.", "Another form of this crystal is 2 meV per atom lower, so this one may be unstable to a distortion that this supercell can't hold.", "The remaining notes are on the crystal's structure and ground state.", "In r²SCAN+rVV10, a gap as narrow as this crystal's is often half the real one, or less."]}, "run_times": {"this_property": ["Our DFT code, r²SCAN single point, 2 runs (8 atoms): 11 s (48 k-points) and 15 s (200 k-points) on 4 vCPUs (AMD EPYC).", "Our DFT code, r²SCAN single point with band energies (8 atoms, 135 k-points, bands at 115 k-points): 12 s on 16 vCPUs (AMD EPYC).", "Our DFT code, r²SCAN single point with band energies, 2 runs (8 atoms, bands at 4 k-points): 9 s (5×5×5 k-mesh) and 16 s (135 k-points) on 4 vCPUs (AMD EPYC).", "Our DFT code, HSE06 single point (8 atoms, 75 k-points): 52 s on 16 vCPUs (AMD EPYC).", "Our DFT code, r²SCAN DFPT permittivity and Born charges with their ground state (8 atoms, 48 k-points): 4.8 min on 4 vCPUs (AMD EPYC).", "Our DFT code, r²SCAN DFPT Γ-point phonons with their ground state (8 atoms, 48 k-points): 12 min on 16 vCPUs (AMD EPYC).", "pydefect, finite-size charge corrections, 8 runs: 2 s each on 4 vCPUs (AMD EPYC), summing to 16 s.", "Its runs, timed or not, include those on the perfect crystal, and any on an element, but not those behind its hull of competing phases."]}}